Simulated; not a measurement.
{"formula": "BN", "space_group": "P6_3/mmc", "property": "a dopant's or impurity's charge states, levels and formation energy", "of": {"defect": "interstitial As"}, "series": ["Guests between the atoms in BN (P6_3/mmc)", "As between the atoms in different crystals"], "results": {"r²SCAN+rVV10": {"method": {"name": "r²SCAN+rVV10 supercell at one k-point, searched from several starting structures in PBEsol, corrected for its size, and set against HSE06's band edges, with the energies of the states that are stable or nearly so from a larger supercell of 200 atoms", "program": "VASP 6.6.1 for the supercells and the alignment of the band edges, and our DFT code for the host's permittivities, gap in HSE06 and competing phases, with our own scripts for the search, the relaxations and the size correction", "known_error": "As it's run here, against 10 measured levels of interstitials (all in Si or Ge), this method was 0.08 eV off on average, or 7% of the gap (18% at worst), where guessing mid-gap is 27% off. Any that it didn't find in the gap (2) count as at its edge. That passed our mark. The tests of the method as it's run here weren't blind: the calculation, and our rules for which values count, were refined after results on those cases had been seen, though nothing was fitted to them. Formation energies were checked only for 8 interstitial 3d metals in Si, and were 0.43 eV (16%) from measured ones on average, and mostly too low.", "formation_energies": "They are VASP's, all raised by 0.03 eV, which is our DFT code's difference from it on single points at a charge of 0, each with its own elements. That is because VASP's PAW files here are lighter."}, "values": {"host_band_gap_in_HSE06_eV": 5.51, "stable_charges": [3, 2, 1, 0, -1, -3], "further_charges_may_be_stable": true, "transition_levels": [{"charges": "+3/+2", "above_valence_band_eV": 0.13, "below_conduction_band_eV": 5.39}, {"charges": "+2/+1", "above_valence_band_eV": 0.64, "below_conduction_band_eV": 4.88}, {"charges": "+1/0", "above_valence_band_eV": 2.23, "below_conduction_band_eV": 3.28}, {"charges": "0/-1", "above_valence_band_eV": 3.25, "below_conduction_band_eV": 2.27}, {"charges": "-1/-3", "above_valence_band_eV": 4.72, "below_conduction_band_eV": 0.8}], "formation_energy_with_fermi_level_at_valence_band_top_eV": {"+3": 2.8, "+2": 2.92, "+1": 3.56, "0": 5.8, "-1": 9.05, "-3": 18.48}, "formation_energy_with_fermi_level_in_mid_gap_eV": 5.8, "growth_for_these_energies": {"favours_the_defect": "most", "chemical_potentials_from_elements_at_0_K_eV": {"As": 0.0}, "in_equilibrium_with": ["elemental As"]}, "unpaired_electrons": {"+3": 0, "+2": 1, "+1": 2, "0": 1, "-1": 0, "-3": 0}, "capture_of_a_carrier": {"charge_before": -1, "captures": "hole", "zero_phonon_line_eV": 3.25, "relaxation_energy_eV": 0.69, "mean_phonon_energy_meV": 95, "huang_rhys_factor": 7.2, "classical_barrier_to_nonradiative_capture_eV": 2.38, "emission_peak_if_radiative_eV": 2.56, "emission_width_at_300_K_eV": 0.62}}, "bader_charges": {"method": "Bader's partition of r²SCAN+rVV10's density in our DFT code, on VASP's structures and spins, in units of e. They are usually much smaller than formal charges.", "by_the_cell's_charge": {"+3": {"guest": 1.45, "nearest_neighbours": [{"element": "B", "count": 1, "mean_charge": 2.25, "in_the_perfect_crystal": 2.31}, {"element": "N", "count": 3, "mean_charge": -2.06, "in_the_perfect_crystal": -2.31}]}, "+2": {"guest": 0.95, "nearest_neighbours": [{"element": "B", "count": 1, "mean_charge": 2.25, "in_the_perfect_crystal": 2.31}, {"element": "N", "count": 2, "mean_charge": -2.1, "in_the_perfect_crystal": -2.31}]}, "+1": {"guest": 0.49, "nearest_neighbours": [{"element": "B", "count": 2, "mean_charge": 2.27, "in_the_perfect_crystal": 2.31}, {"element": "N", "count": 2, "mean_charge": -2.22, "in_the_perfect_crystal": -2.31}]}, "0": {"guest": 0.12, "nearest_neighbours": [{"element": "B", "count": 4, "mean_charge": 2.24, "in_the_perfect_crystal": 2.31}, {"element": "N", "count": 1, "mean_charge": -2.24, "in_the_perfect_crystal": -2.31}]}, "−1": {"guest": -0.19, "nearest_neighbours": [{"element": "B", "count": 3, "mean_charge": 2.11, "in_the_perfect_crystal": 2.31}, {"element": "N", "count": 1, "mean_charge": -2.2, "in_the_perfect_crystal": -2.31}]}, "−3": {"guest": -0.76, "nearest_neighbours": [{"element": "B", "count": 4, "mean_charge": 1.94, "in_the_perfect_crystal": 2.31}, {"element": "N", "count": 1, "mean_charge": -2.2, "in_the_perfect_crystal": -2.31}]}}}, "second_code": {"method": "Our DFT code repeated the stable states in r²SCAN+rVV10 as single points on VASP's structures and spins, with its own PAW files and its own energies of the elements. It then searched each for a lower electronic state, with the spin free and the atoms held. The structures, the band edges, any change in a larger supercell and any hydrogen-like estimate are taken from the first calculation, so those aren't checked.", "levels_above_valence_band": {"(+3/+2)": {"VASP_eV": 0.13, "dft_eV": 0.18, "difference_as_percent_of_the_gap": 1.0}, "(+2/+1)": {"VASP_eV": 0.64, "dft_eV": 0.67, "difference_as_percent_of_the_gap": 0.5}, "(+1/0)": {"VASP_eV": 2.23, "dft_eV": 2.22, "difference_as_percent_of_the_gap": -0.2}, "(0/−1)": {"VASP_eV": 3.25, "dft_eV": 3.22, "difference_as_percent_of_the_gap": -0.5}, "(−1/−3)": {"VASP_eV": 4.72, "dft_eV": 4.68, "difference_as_percent_of_the_gap": -0.6}}, "formation_energy_from_the_elements_in_mid_gap": {"VASP_eV": 5.76, "dft_eV": 5.8, "difference_as_percent": 0.6}, "search_by_charge": {"+3": "It found no state more than 0.05 eV lower.", "+2": "It found no state more than 0.05 eV lower.", "+1": "It found no state more than 0.05 eV lower.", "0": "It found no state more than 0.05 eV lower.", "−1": "It found no state more than 0.05 eV lower.", "−3": "It found no state more than 0.05 eV lower."}}, "g0w0": {"method": "Our DFT code ran G₀W₀ from r²SCAN, without spin–orbit coupling, on the host's own cell, with a k-mesh of 6×6×2, and on the defect's closed shells, with the supercell's 96 sites and one k-point. A closed shell's quasiparticle gives the level with the atoms held, and our own code corrects that for the cell's size, taking its charge as a point. VASP's energy of the relaxation that follows is added where an electron leaves, and subtracted where one arrives. A level that takes several electrons at once is the mean of its steps. These levels weren't converged in the cell's size or checked against measurements, and a d or f level can depend strongly on the functional from which G₀W₀ starts.", "host's_gap_eV": 6.34, "levels": {"(+3/+2)": {"r²SCAN+rVV10's_level_as_percent_of_HSE06's_gap": 2, "G₀W₀'s_level_above_its_valence_band_eV": 0.38, "as_percent_of_its_gap": 6, "steps": [{"from_charge": 3, "to_charge": 2, "G₀W₀'s_level_with_the_atoms_held_eV": 1.68, "r²SCAN+rVV10's_relaxation_energy_eV": 1.22, "change_in_a_larger_supercell_eV": -0.08}]}, "(0/−1)": {"r²SCAN+rVV10's_level_as_percent_of_HSE06's_gap": 59, "G₀W₀'s_level_above_its_valence_band_eV": 3.64, "as_percent_of_its_gap": 57, "steps": [{"from_charge": -1, "to_charge": 0, "G₀W₀'s_level_with_the_atoms_held_eV": 2.92, "r²SCAN+rVV10's_relaxation_energy_eV": 0.69, "change_in_a_larger_supercell_eV": 0.03}]}, "(−1/−3)": {"r²SCAN+rVV10's_level_as_percent_of_HSE06's_gap": 86, "G₀W₀'s_level_above_its_valence_band_eV": 5.22, "as_percent_of_its_gap": 82, "steps": [{"from_charge": -1, "to_charge": -2, "G₀W₀'s_level_with_the_atoms_held_eV": 6.8, "r²SCAN+rVV10's_relaxation_energy_eV": 1.07, "change_in_a_larger_supercell_eV": -0.1}, {"from_charge": -3, "to_charge": -2, "G₀W₀'s_level_with_the_atoms_held_eV": 4.23, "r²SCAN+rVV10's_relaxation_energy_eV": 0.71, "change_in_a_larger_supercell_eV": -0.12}]}}}}, "HSE06": {"method": {"name": "HSE06 supercell at one k-point, with the atoms relaxed from where r²SCAN+rVV10 left them after a search in PBEsol, and corrected for its size, with r²SCAN+rVV10's changes of energy in a larger supercell of 200 atoms", "program": "Our DFT code, after the semilocal runs in VASP 6.6.1, with our own scripts for the search, the relaxations and the size correction", "known_error": "As it's run here, against 9 measured levels of interstitials (all in Si or Ge), this method was 0.13 eV off on average, or 12% of the gap (28% at worst), where guessing mid-gap is 26% off. Any that it didn't find in the gap (2) count as at its edge. That missed our pass mark, since it lacked over a fifth of the levels. It gave no value for 1 more. The tests of the method as it's run here weren't blind: the calculation, and our rules for which values count, were refined after results on those cases had been seen, though nothing was fitted to them."}, "values": {"host_band_gap_eV": 5.51, "stable_charges": [3, 2, 1, 0, -1, -3], "further_charges_may_be_stable": true, "transition_levels": [{"charges": "+3/+2", "above_valence_band_eV": 0.17, "below_conduction_band_eV": 5.35}, {"charges": "+2/+1", "above_valence_band_eV": 0.75, "below_conduction_band_eV": 4.76}, {"charges": "+1/0", "above_valence_band_eV": 2.2, "below_conduction_band_eV": 3.31}, {"charges": "0/-1", "above_valence_band_eV": 3.19, "below_conduction_band_eV": 2.33}, {"charges": "-1/-3", "above_valence_band_eV": 4.61, "below_conduction_band_eV": 0.91}], "capture_of_a_carrier": {"charge_before": -1, "captures": "hole", "zero_phonon_line_eV": 3.19, "relaxation_energy_eV": 0.71, "mean_phonon_energy_meV": 99, "huang_rhys_factor": 7.2, "classical_barrier_to_nonradiative_capture_eV": 2.15, "emission_peak_if_radiative_eV": 2.47, "emission_width_at_300_K_eV": 0.64}}}, "DD-RSH-CAM": {"method": {"name": "DD-RSH-CAM supercell at one k-point, with the atoms relaxed from where r²SCAN+rVV10 left them after a search in PBEsol, and corrected for its size, with r²SCAN+rVV10's changes of energy in a larger supercell of 200 atoms", "program": "Our DFT code, after the semilocal runs in VASP 6.6.1, with our own scripts for the search, the relaxations and the size correction", "known_error": "As it's run here, against 9 measured levels of interstitials (all in Si or Ge), this method was 0.23 eV off on average, or 20% of the gap (54% at worst), and mostly too high, where guessing mid-gap is 26% off. Any that it didn't find in the gap (2) count as at its edge. That missed our pass mark, since it lacked over a fifth of the levels. It gave no value for 1 more. The tests of the method as it's run here weren't blind: the calculation, and our rules for which values count, were refined after results on those cases had been seen, though nothing was fitted to them."}, "values": {"host_band_gap_eV": 6.73, "stable_charges": [3, 2, 1, 0, -1, -3], "further_charges_may_be_stable": true, "transition_levels": [{"charges": "+3/+2", "above_valence_band_eV": 0.85, "below_conduction_band_eV": 5.88}, {"charges": "+2/+1", "above_valence_band_eV": 1.38, "below_conduction_band_eV": 5.35}, {"charges": "+1/0", "above_valence_band_eV": 2.89, "below_conduction_band_eV": 3.84}, {"charges": "0/-1", "above_valence_band_eV": 3.93, "below_conduction_band_eV": 2.8}, {"charges": "-1/-3", "above_valence_band_eV": 5.39, "below_conduction_band_eV": 1.34}], "capture_of_a_carrier": {"charge_before": 1, "captures": "electron", "zero_phonon_line_eV": 3.84, "relaxation_energy_eV": 0.61, "mean_phonon_energy_meV": 87, "huang_rhys_factor": null, "classical_barrier_to_nonradiative_capture_eV": 4.3, "emission_peak_if_radiative_eV": 3.23, "emission_width_at_300_K_eV": 0.56}}}}, "agreement": "The functionals r²SCAN+rVV10, HSE06 and DD-RSH-CAM agree that this defect can turn positive (a donor level) or negative (an acceptor level), and that it is stable at a charge of +3, +2, +1, 0, −1 and −3. A level counts here however deep it is, and needn't dope the crystal. Further charges may be stable in each. Of the levels that can be compared, (+3/+2) differs most: r²SCAN+rVV10, HSE06 and DD-RSH-CAM put it 2%, 3% and 13% of the way up their gaps, and differ by 11% of the gap. These results aren't independent: the hybrids start from r²SCAN+rVV10's structures and spins, or from each other's, and try no other charge, and r²SCAN+rVV10 takes HSE06's band edges.", "formation_energy_from_the_elements_in_mid_gap": {"about": "The guest comes from its element at 0 K, and any atom that it replaces returns to its own, so no compound limits their chemical potentials. The Fermi level is in the middle of HSE06's gap, and each method has its own lowest charge there. The elements have r²SCAN's structures and magnetic orders in each method, but for weak moments and moves worth under 0.05 eV, and any change that r²SCAN found in a larger supercell is added in each. Unless it's noted otherwise, the r²SCAN and rev-vdW-DF2 values are VASP's, shifted by our DFT code's difference from it on single points in r²SCAN. The HSE06 value comes from the same code and supercells as its levels, with no dispersion forces. The rev-vdW-DF2 value comes from single points in VASP on r²SCAN's structures and spins, at each charge within 0.5 eV of the lowest in r²SCAN. HSE06's and rev-vdW-DF2's formation energies haven't been checked against measurements.", "r²SCAN+rVV10": {"program": "VASP, shifted towards our DFT code", "charge": 0, "energy_eV": 5.8}, "HSE06": {"program": "our DFT code", "charge": 0, "energy_eV": 6.22, "by_charge_with_fermi_level_at_valence_band_top_eV": {"+3": 3.09, "+2": 3.26, "+1": 4.01, "0": 6.22, "−1": 9.4, "−3": 18.61}}, "rev-vdW-DF2": {"program": "VASP, shifted towards our DFT code", "charge": 0, "energy_eV": 5.47}, "agreement": {"on_the_sign": "they agree", "spread_eV": 0.75, "spread_as_percent_of_the_mean_size": 13}}, "explaining_quantities": {"about": "These are for the first supercell, and the charges that came out stable, except those whose energy is only an estimate. Each functional relaxes from the last one's structure, and stops once it's predicted to gain under 8 meV more (16 in r²SCAN, after its first step), so distances may be a few hundredths of an Å off its own minimum, or still the last one's. One k-point can split bonds that should be equal, by as much as 6% for a soft centre in a narrow gap, and so a splitting of that size doesn't show a real distortion. A guest's move off its site may be false too. Orbitals are Kohn–Sham ones at the supercell's one k-point, which misses the band edges, and count from that functional's own valence-band top with no correction for the cell's charge, so they aren't transition levels. The nearest atoms needn't all be bonded.", "host_band_edges_on_r²SCAN+rVV10's_structure_with_the_mean_potentials_aligned": {"r²SCAN+rVV10": {"valence_band_top_eV": 0.0, "conduction_band_bottom_eV": 4.76}, "HSE06": {"valence_band_top_eV": -0.55, "conduction_band_bottom_eV": 4.96}}, "host_static_permittivity_in_r²SCAN_principal_values": [3.2, 6.3, 6.3], "r²SCAN+rVV10": {"moments_and_shares": "within VASP's atomic spheres", "by_charge": {"+3": {"nearest_atoms_Å": {"N": [1.99, 2.0, 2.01], "B": [2.21]}, "largest_move_of_a_host_atom_Å": 1.19, "the_cell's_moment_μB": 0, "highest_filled_orbital": {"eV": -0.21, "percent_on_the_guest": 0}, "lowest_empty_orbital": {"eV": 2.19, "percent_on_the_guest": 53}}, "+2": {"nearest_atoms_Å": {"N": [2.07, 2.07, 2.56], "B": [2.33]}, "largest_move_of_a_host_atom_Å": 1.08, "the_cell's_moment_μB": 1, "moment_on_the_guest_μB": 0.41, "highest_filled_orbital": {"eV": 0.78, "percent_on_the_guest": 53}, "lowest_empty_orbital": {"eV": 2.21, "percent_on_the_guest": 63}}, "+1": {"nearest_atoms_Å": {"N": [2.26, 2.27], "B": [2.36, 2.36, 2.76, 2.78, 2.78, 2.79]}, "largest_move_of_a_host_atom_Å": 0.6, "the_cell's_moment_μB": 2, "moment_on_the_guest_μB": 0.79, "highest_filled_orbital": {"eV": 0.87, "percent_on_the_guest": 51}, "lowest_empty_orbital": {"eV": 2.28, "percent_on_the_guest": 65}}, "0": {"nearest_atoms_Å": {"N": [2.05], "B": [2.2, 2.34, 2.38, 2.48]}, "largest_move_of_a_host_atom_Å": 0.65, "the_cell's_moment_μB": 1, "moment_on_the_guest_μB": 0.37, "highest_filled_orbital": {"eV": 1.82, "percent_on_the_guest": 50}, "lowest_empty_orbital": {"eV": 2.67, "percent_on_the_guest": 56}}, "-1": {"nearest_atoms_Å": {"N": [2.02], "B": [2.12, 2.16, 2.16, 2.52]}, "largest_move_of_a_host_atom_Å": 0.67, "the_cell's_moment_μB": 0, "highest_filled_orbital": {"eV": 2.06, "percent_on_the_guest": 44}, "lowest_empty_orbital": {"eV": 4.51, "percent_on_the_guest": 21}}, "-3": {"nearest_atoms_Å": {"B": [2.07, 2.07, 2.07, 2.07], "N": [2.42]}, "largest_move_of_a_host_atom_Å": 1.13, "the_cell's_moment_μB": 0, "highest_filled_orbital": {"eV": 1.98, "percent_on_the_guest": 39}, "lowest_empty_orbital": {"eV": 5.05, "percent_on_the_guest": 0}}}}, "HSE06": {"moments_and_shares": "Hirshfeld's and Voronoi's, in our DFT code", "by_charge": {"+3": {"nearest_atoms_Å": {"N": [1.98, 1.98, 1.98], "B": [2.19]}, "largest_move_of_a_host_atom_Å": 1.19, "the_cell's_moment_μB": 0, "highest_filled_orbital": {"eV": -0.2, "percent_on_the_guest": 0}, "lowest_empty_orbital": {"eV": 3.14, "percent_on_the_guest": 48}}, "+2": {"nearest_atoms_Å": {"N": [2.03, 2.03, 2.55], "B": [2.31]}, "largest_move_of_a_host_atom_Å": 1.08, "the_cell's_moment_μB": 1, "moment_on_the_guest_μB": 0.63, "highest_filled_orbital": {"eV": 0.92, "percent_on_the_guest": 50}, "lowest_empty_orbital": {"eV": 3.06, "percent_on_the_guest": 56}}, "+1": {"nearest_atoms_Å": {"N": [2.22, 2.24], "B": [2.33, 2.33, 2.74, 2.75, 2.76, 2.77]}, "largest_move_of_a_host_atom_Å": 0.57, "the_cell's_moment_μB": 2, "moment_on_the_guest_μB": 1.24, "highest_filled_orbital": {"eV": 1.04, "percent_on_the_guest": 47}, "lowest_empty_orbital": {"eV": 3.15, "percent_on_the_guest": 55}}, "0": {"nearest_atoms_Å": {"N": [2.04], "B": [2.11, 2.38, 2.38, 2.45]}, "largest_move_of_a_host_atom_Å": 0.61, "the_cell's_moment_μB": 1, "moment_on_the_guest_μB": 0.6, "highest_filled_orbital": {"eV": 1.89, "percent_on_the_guest": 41}, "lowest_empty_orbital": {"eV": 3.46, "percent_on_the_guest": 50}}, "-1": {"nearest_atoms_Å": {"N": [2.01], "B": [2.1, 2.14, 2.14, 2.47]}, "largest_move_of_a_host_atom_Å": 0.65, "the_cell's_moment_μB": 0, "highest_filled_orbital": {"eV": 2.21, "percent_on_the_guest": 38}, "lowest_empty_orbital": {"eV": 5.28, "percent_on_the_guest": 15}}, "-3": {"nearest_atoms_Å": {"B": [2.04, 2.05, 2.05, 2.05], "N": [2.39]}, "largest_move_of_a_host_atom_Å": 1.12, "the_cell's_moment_μB": 0, "highest_filled_orbital": {"eV": 2.07, "percent_on_the_guest": 32}, "lowest_empty_orbital": {"eV": 5.81, "percent_on_the_guest": 0}}}}, "DD-RSH-CAM": {"moments_and_shares": "Hirshfeld's and Voronoi's, in our DFT code", "by_charge": {"+3": {"nearest_atoms_Å": {"N": [1.95, 1.95, 1.96], "B": [2.16]}, "largest_move_of_a_host_atom_Å": 1.2, "the_cell's_moment_μB": 0, "highest_filled_orbital": {"eV": -0.2, "percent_on_the_guest": 0}, "lowest_empty_orbital": {"eV": 4.42, "percent_on_the_guest": 47}}, "+2": {"nearest_atoms_Å": {"N": [2.01, 2.01, 2.57], "B": [2.3]}, "largest_move_of_a_host_atom_Å": 1.09, "the_cell's_moment_μB": 1, "moment_on_the_guest_μB": 0.64, "highest_filled_orbital": {"eV": 1.01, "percent_on_the_guest": 51}, "lowest_empty_orbital": {"eV": 4.25, "percent_on_the_guest": 56}}, "+1": {"nearest_atoms_Å": {"N": [2.23, 2.24], "B": [2.33, 2.33, 2.74, 2.76, 2.76, 2.77]}, "largest_move_of_a_host_atom_Å": 0.57, "the_cell's_moment_μB": 2, "moment_on_the_guest_μB": 1.26, "highest_filled_orbital": {"eV": 1.07, "percent_on_the_guest": 48}, "lowest_empty_orbital": {"eV": 4.29, "percent_on_the_guest": 55}}, "0": {"nearest_atoms_Å": {"N": [2.02], "B": [2.09, 2.39, 2.4, 2.43]}, "largest_move_of_a_host_atom_Å": 0.59, "the_cell's_moment_μB": 1, "moment_on_the_guest_μB": 0.62, "highest_filled_orbital": {"eV": 2.09, "percent_on_the_guest": 41}, "lowest_empty_orbital": {"eV": 4.68, "percent_on_the_guest": 50}}, "-1": {"nearest_atoms_Å": {"N": [2.0], "B": [2.1, 2.14, 2.15, 2.45]}, "largest_move_of_a_host_atom_Å": 0.65, "the_cell's_moment_μB": 0, "highest_filled_orbital": {"eV": 2.44, "percent_on_the_guest": 40}, "lowest_empty_orbital": {"eV": 6.51, "percent_on_the_guest": 14}}, "-3": {"nearest_atoms_Å": {"B": [2.05, 2.06, 2.06, 2.06], "N": [2.39]}, "largest_move_of_a_host_atom_Å": 1.12, "the_cell's_moment_μB": 0, "highest_filled_orbital": {"eV": 2.31, "percent_on_the_guest": 34}, "lowest_empty_orbital": {"eV": 7.05, "percent_on_the_guest": 0}}}}}, "structure": {"host": {"relaxed_in": "r²SCAN+rVV10", "relaxed_by": "our DFT code", "cell": {"a": 2.501, "c": 6.529}, "sites": [["B", "2c", "1/3", "2/3", 0.25], ["N", "2d", "1/3", "2/3", 0.75]], "starting_structure": "a measured one from the Crystallography Open Database"}, "defect_in_r²SCAN+rVV10": {"supercell_vectors_Å": [[3.751, -6.497, 6.529], [-7.502, 0.0, 6.529], [-5.001, -8.662, 0.0]], "the_16_nearest_atoms_from_the_guest_by_charge_Å": {"+3": [["N", 1.22, -0.69, 1.41], ["N", -1.2, -0.69, 1.44], ["N", 0.01, 1.41, 1.42], ["B", 0.02, 0.02, 2.21], ["N", 0.03, 0.02, -2.7], ["B", 1.27, -2.21, 1.26], ["B", -2.53, 0.03, 1.3], ["B", 2.55, 0.03, 1.26], ["B", -1.24, -2.21, 1.3], ["B", -1.28, 2.21, 1.3], ["B", 1.3, 2.2, 1.29], ["B", -1.23, -0.7, -2.55], ["B", 1.28, -0.7, -2.53], ["B", 0.03, 1.47, -2.53], ["N", 0.01, -2.88, 1.2], ["N", -2.5, 1.46, 1.23]], "+2": [["N", -0.87, -0.9, 1.65], ["N", 0.36, 1.22, 1.63], ["B", 0.42, -0.22, 2.28], ["N", 0.38, -0.18, -2.53], ["N", 1.65, -0.94, 1.78], ["B", -2.19, -0.18, 1.55], ["B", -0.93, 2.01, 1.55], ["B", -0.88, -0.91, -2.42], ["B", 0.38, 1.28, -2.4], ["N", -2.16, 1.26, 1.54], ["B", -0.88, -2.39, 1.48], ["B", 1.64, 1.98, 1.47], ["B", 1.64, -0.91, -2.33], ["N", -2.12, -0.18, -2.29], ["N", -0.87, 1.98, -2.26], ["B", 1.63, -2.37, 1.49]], "+1": [["N", -0.61, 0.37, 2.15], ["N", 0.64, -0.37, -2.15], ["B", -0.65, 0.37, -2.24], ["B", 0.68, -0.37, 2.23], ["B", -1.89, -0.36, 1.98], ["B", 1.92, 0.36, -1.98], ["B", -0.61, 1.85, 1.99], ["B", 0.64, -1.85, -1.99], ["N", -0.62, 1.82, -2.1], ["N", 0.65, -1.82, 2.1], ["N", -1.88, -0.38, -2.12], ["N", 1.92, 0.38, 2.11], ["N", -1.86, -1.79, 1.92], ["N", 1.89, 1.79, -1.91], ["B", -0.61, -2.53, 1.93], ["B", 0.64, 2.53, -1.93]], "0": [["N", 0.01, 0.02, 2.05], ["B", -1.25, -0.72, 1.66], ["B", 0.03, 1.49, 1.8], ["B", 1.3, -0.72, 1.86], ["B", 0.03, 0.03, -2.48], ["N", 1.29, -0.7, -2.35], ["N", -1.23, -0.7, -2.4], ["N", 0.03, 1.49, -2.38], ["N", -2.51, 0.02, 1.66], ["N", 1.26, -2.16, 1.72], ["N", -1.25, 2.19, 1.69], ["N", -1.25, -2.18, 1.75], ["N", 2.54, 0.02, 1.79], ["N", 1.29, 2.2, 1.81], ["B", -2.47, 0.03, -2.15], ["B", 1.28, -2.14, -2.13]], "-1": [["N", -0.06, 0.01, 2.02], ["B", 1.2, -0.71, 1.59], ["B", -1.3, -0.71, 1.57], ["B", -0.05, 1.46, 1.59], ["B", -0.04, 0.03, -2.52], ["N", 1.22, -0.7, -2.44], ["N", -0.04, 1.49, -2.45], ["N", -1.3, -0.7, -2.46], ["N", 1.21, -2.19, 1.65], ["N", 2.49, 0.02, 1.69], ["N", 1.22, 2.2, 1.7], ["N", -1.31, -2.18, 1.65], ["N", -2.59, 0.03, 1.59], ["N", -1.33, 2.2, 1.63], ["B", 2.46, 0.02, -2.19], ["B", 2.46, 1.46, 1.63]], "-3": [["B", 1.18, -0.67, 1.56], ["B", -1.18, -0.67, 1.56], ["B", 0.02, 0.02, -2.07], ["B", 0.0, 1.37, 1.56], ["N", 0.0, 0.01, 2.42], ["N", 0.02, 1.5, -2.39], ["N", 1.3, -0.72, -2.4], ["N", -1.27, -0.72, -2.42], ["N", -2.53, 0.03, 1.61], ["N", 1.26, -2.18, 1.63], ["N", -1.25, -2.18, 1.65], ["N", -1.28, 2.19, 1.62], ["N", 2.53, 0.02, 1.63], ["N", 1.28, 2.19, 1.64], ["B", -2.51, 1.46, 1.53], ["B", 0.0, -2.89, 1.57]]}}}, "notes": {"on all the methods": ["Charges from +3 to −3 were calculated, in a supercell of 96 atoms whose images lie 9.9 Å apart. There, at one mean-value k-point, away from Γ, VASP relaxed 176 defect structures with PBEsol, and then, with r²SCAN+rVV10, the best at each charge that the defect held. A relaxation stops, often at its first step in the second functional, once it is predicted to gain under 4 meV more in the first or 8 meV in the second (16 after its first step), and that gain is counted. One that runs out of steps may have up to 50 meV left. The size correction (after Kumagai and Oba) uses a static permittivity of 3.2 to 6.3 by axis. Of the structures in PBEsol, 128 began from random places, at charges of +3, +2, +1, 0, −1 and −2. An earlier best structure at each such charge was also relaxed further in PBEsol, towards a tolerance of 0.2 meV. Where PBEsol left other forms near the best there, the lowest few were relaxed in r²SCAN+rVV10 too. Last, 13 in PBEsol began from the best structure of a nearby charge, which led to a lower state at a charge of −3. That stage, with its finds carried to nearby charges, lowered the first supercell's own state by 1.52 eV at −3. Since the first supercell's size can decide between close structures, five more of them, at charges of +2, +1 and 0, were relaxed in r²SCAN+rVV10 in a larger one too. No clearly lower state came of that.", "Only its likeliest places and some random ones were calculated, so a lower one may have been missed.", "A guest that takes a host atom's site, and leaves that atom between the others, can count as this defect too, but the search often misses such forms. The values aren't compared with those of the two as separate defects, which may cost less.", "Only the nearest neighbours are listed, so longer bonds may be left out.", "Every value leaves out spin–orbit coupling, which in r²SCAN+rVV10 hardly changes the host's gap.", "The host was relaxed with its symmetry kept. On a coarser k-mesh that both codes took, VASP's gap with the supercell's PAW files differs from our DFT code's in HSE06 by −0.008 eV (−0.1%), and in DD-RSH-CAM by −0.008 eV (−0.1%).", "DD-RSH-CAM's share of exact exchange comes from the electronic permittivity in r²SCAN, and wasn't made self-consistent. Fitted to the screening in the random-phase approximation on r²SCAN's bands, its inverse range is 1.42 Å⁻¹.", "The search can still miss a lower structure. In 91 settled defects of a random sample, twelve further random starting structures at each charge that they held lowered the least energy at some Fermi level by over 0.1 eV in 11, in r²SCAN's first supercell. The median of those falls was 0.4 eV (17% of the gap), and the largest 1.9 eV. Counting unstable charges too, 27 of 424 states fell by over 0.1 eV. This record's search had one more round than was tested there, and how often that still misses a structure wasn't measured.", "To scale any error here, 0.1 eV is 1.8% of this crystal's gap in HSE06. The tests and other runs of ours that the methods' notes cite mostly used earlier builds of the programs."], "on r²SCAN+rVV10": ["Aligned by the mean electrostatic potential, HSE06's valence-band top lies 0.55 eV below r²SCAN+rVV10's, and its conduction-band bottom 0.21 eV above r²SCAN+rVV10's, whose gap is 4.76 eV with the supercell's settings. Unless it is said below, a deep level stays put while those edges move, so its depth changes by that edge's shift.", "With r²SCAN+rVV10, VASP also relaxed the states that are stable or nearly so in a larger supercell, of 200 atoms whose images lie 12.5 Å apart, and corrected them likewise. That changed their energies by −0.09 eV at +3, −0.17 eV at +2, −0.09 eV at +1, −0.12 eV at 0, −0.09 eV at −1, −0.19 eV at −2, −0.22 eV at −2 with the hole trapped, −0.12 eV at −2 with the hole trapped in another way and −0.32 eV at −3. The results include those changes, while the structures and the relaxation that follows a capture are the first cell's. Any other charge takes the change of the nearest one that was repeated without a trapped carrier. Counting from the valence-band top, the first cell alone gave (+3/+2) at 0.21 eV; (+2/+1) at 0.56 eV; (+1/0) at 2.26 eV; (0/−1) at 3.22 eV; (−1/−3) at 4.83 eV. A still larger cell might move (−1/−3) and the formation energy by up to as much again, either way.", "The level (−1/−3) takes more than one electron at once (negative U), and there the charge −2 lies 0.20 eV higher with its hole self-trapped (and its self-interaction taken out).", "At a charge of −3, it has 4 B at 2.07 Å and 1 N at 2.42 Å, and one N atom has moved 1.1 Å away from it. At a charge of −1, it has 1 N at 2.02 Å and 3 B at 2.12 to 2.16 Å. At a charge of 0, with one unpaired electron and 63% of the atoms' spin on one As, it has 1 N at 2.05 Å and 4 B at 2.20 to 2.48 Å. At a charge of +1, with two unpaired electrons and 67% of the atoms' spin on one As, it has 2 N at 2.27 Å and 2 B at 2.36 Å. At a charge of +2, with one unpaired electron and 66% of the atoms' spin on one As, it has 2 N at 2.07 Å and 1 B at 2.33 Å, and one B atom has moved 1.1 Å away from it.", "At a charge of −1 the defect can capture a hole from the valence-band top, which frees 3.25 eV. The atoms then move, by 1.3 amu^½ Å in mass-weighted distance, and give 0.69 eV to phonons, so the emission peaks at 2.56 eV. Of that relaxation, 0.13 eV is the correction for the cell's size, mostly for the ions' polarisation beyond it. The motion and its forces are only those within the cell. By the forces that set off that motion, the phonons' mean energy is 95 meV, and so the Huang–Rhys factor is 7.2. That makes the band 0.60 eV wide at half its height in the cold, and 0.62 eV at 300 K. The two states' parabolas cross 2.4 eV up, which is the classical barrier to capture without light. Any error in HSE06's gap passes into these energies. Stiff modes rule the phonons' mean energy, so the Huang–Rhys factor is a lower bound. In our tests of an earlier version of this method in GaN, emission peaks were 0.15 to 0.9 eV too low, or 4 to 26% of its gap.", "Each layer's mean position in its plane was held, since in a supercell one defect can make whole layers slide, as it couldn't in a large crystal. That near the valence-band top, and at so high a charge, (+3/+2) may not lie in the gap at all, given the error of the correction for the cell's size. The search stops at a charge of +3, though the defect may have more electrons to lose. So a level may be missing, and the formation energy too high where the Fermi level is low.", "With the Fermi level at the valence-band top, the formation energy is 13.97 eV at a charge of −2. By these runs that charge is never stable.", "The size correction reaches 4.1 eV in the first supercell, so the energy at a charge of +3, +2 and −3 is less sure. The level (+3/+2) lies inside r²SCAN's own valence band, and would leave the gap if it moved with that edge to HSE06's. Its structure at a charge of +3 isn't described here, and may differ by bonds that are broken or made. HSE06 often makes so wide a gap too narrow, by a few tenths of an eV or, in the widest, by over 2 eV, so levels may lie further from one edge or both than is given, and one just inside the true gap may be missed. The edges' error also passes into the formation energies of charged states, and of those with a shallow or localised carrier.", "The chemical potentials rest on energies at 0 K in r²SCAN+rVV10, by our DFT code, of the elements, the host and any competing phases, each relaxed within its symmetry and searched for lower magnetic states in small cells. Those phases were picked from lists of known and predicted crystals by earlier calculations and learned potentials' estimates, so one may have been missed. Unmeasured cells that seem to be only the host with a little of the guest weren't counted."], "on HSE06": ["Our DFT code then relaxed the perfect cell and eight of the defect's structures in HSE06, on the same lattice but without dispersion forces. The perfect cell's atoms hardly moved. The valence-band top is the perfect cell's highest level, moved by HSE06's step from its k-point to the true top, and the gap of 5.5 eV is HSE06's by our DFT code.", "At each structure's end our DFT code searched for a lower electronic state, with the net spin free. The atoms were held in that search, so it can miss a state that is lower only once they have moved. For the states that count it found none more than 0.03 eV lower.", "With r²SCAN+rVV10, VASP also relaxed the states that are stable or nearly so in a larger supercell, of 200 atoms whose images lie 12.5 Å apart, and corrected them likewise. That changed their energies by −0.09 eV at +3, −0.17 eV at +2, −0.09 eV at +1, −0.12 eV at 0, −0.09 eV at −1, −0.22 eV at −2 and −0.32 eV at −3. HSE06 wasn't run in that cell, and its energies at those charges are given the same changes. A still larger cell might move a level by up to as much again, either way. Any other charge takes the change of the nearest one that was repeated without a trapped carrier. Where its own hole is spread and not trapped, that state takes the change of the one without it.", "As the Fermi level rises through the gap, the defect's charge goes from +3 to +2, then +1, then 0, then −1, then −3. (+3/+2) lies 0.17 eV above the valence-band top and 5.35 eV below the conduction-band bottom. (+2/+1) lies 0.75 eV above the valence-band top and 4.76 eV below the conduction-band bottom. (+1/0) lies 2.20 eV above the valence-band top and 3.31 eV below the conduction-band bottom. (0/−1) lies 3.19 eV above the valence-band top and 2.33 eV below the conduction-band bottom. (−1/−3) lies 4.61 eV above the valence-band top and 0.91 eV below the conduction-band bottom. It takes more than one electron at once (negative U), and there the charge −2 lies 0.34 eV higher.", "Counting from the valence-band top, the study from r²SCAN+rVV10's energies, in the same gap, has (+3/+2) at 0.13 eV; (+2/+1) at 0.64 eV; (+1/0) at 2.23 eV; (0/−1) at 3.25 eV; (−1/−3) at 4.72 eV.", "At a charge of −3, it has 4 B at 2.05 Å and 1 N at 2.39 Å, and one N atom has moved 1.1 Å away from it. At a charge of −1, it has 1 N at 2.01 Å and 3 B at 2.10 to 2.14 Å. At a charge of 0, with one unpaired electron and 60% of the atoms' spin on one As, it has 1 N at 2.04 Å and 4 B at 2.11 to 2.45 Å. At a charge of +1, with two unpaired electrons and 62% of the atoms' spin on one As, it has 2 N at 2.23 Å and 2 B at 2.33 Å. At a charge of +2, with one unpaired electron and 63% of the atoms' spin on one As, it has 2 N at 2.03 Å and 1 B at 2.31 Å, and one B atom has moved 1.1 Å away from it.", "The defect's own relaxation in HSE06 gained 0.03 eV at +3, 0.03 eV at +2, 0.03 eV at +1, 0.04 eV at 0, 0.03 eV at −1, 0.03 eV at −2 and 0.04 eV at −3.", "At a charge of −1 the defect can capture a hole from the valence-band top, which frees 3.19 eV. The atoms then move, by 1.6 amu^½ Å in mass-weighted distance, and give 0.71 eV to phonons, so the emission peaks at 2.47 eV. Of that relaxation, 0.13 eV is the correction for the cell's size, mostly for the ions' polarisation beyond it. The motion and its forces are only those within the cell. By the forces that set off that motion, the phonons' mean energy is 99 meV, and so the Huang–Rhys factor is 7.2. That makes the band 0.63 eV wide at half its height in the cold, and 0.64 eV at 300 K. The two states' parabolas cross 2.1 eV up, which is the classical barrier to capture without light. Any error in HSE06's gap passes into these energies. Stiff modes rule the phonons' mean energy, so the Huang–Rhys factor is a lower bound. This hybrid's light, as it's calculated here, wasn't checked against measurement.", "Each layer's mean position in its plane was held, since in a supercell one defect can make whole layers slide, as it couldn't in a large crystal. That near the valence-band top, and at so high a charge, (+3/+2) may not lie in the gap at all, given the error of the correction for the cell's size. The search stops at a charge of +3, though the defect may have more electrons to lose. So a level may be missing where the Fermi level is low.", "HSE06 often makes so wide a gap too narrow, by a few tenths of an eV or, in the widest, by over 2 eV, so levels may lie further from one edge or both than is given, and one just inside the true gap may be missed."], "on DD-RSH-CAM": ["Our DFT code then relaxed the perfect cell and eight of the defect's structures in DD-RSH-CAM, on the same lattice but without dispersion forces. The perfect cell's atoms hardly moved. The valence-band top is the perfect cell's highest level, moved by DD-RSH-CAM's step from its k-point to the true top, and the gap of 6.7 eV is DD-RSH-CAM's by our DFT code. DD-RSH-CAM's share of exact exchange falls from 100% at short range to 26% at long range, which is the inverse of the crystal's electronic permittivity, and is half way between at 0.3 Å.", "At each structure's end our DFT code searched for a lower electronic state, with the net spin free. The atoms were held in that search, so it can miss a state that is lower only once they have moved. For the states that count it found none more than 0.03 eV lower.", "With r²SCAN+rVV10, VASP also relaxed the states that are stable or nearly so in a larger supercell, of 200 atoms whose images lie 12.5 Å apart, and corrected them likewise. That changed their energies by −0.09 eV at +3, −0.17 eV at +2, −0.09 eV at +1, −0.12 eV at 0, −0.09 eV at −1, −0.22 eV at −2 and −0.32 eV at −3. DD-RSH-CAM wasn't run in that cell, and its energies at those charges are given the same changes. A still larger cell might move a level by up to as much again, either way. Any other charge takes the change of the nearest one that was repeated without a trapped carrier. Where its own hole is spread and not trapped, that state takes the change of the one without it.", "As the Fermi level rises through the gap, the defect's charge goes from +3 to +2, then +1, then 0, then −1, then −3. (+3/+2) lies 0.85 eV above the valence-band top and 5.88 eV below the conduction-band bottom. (+2/+1) lies 1.38 eV above the valence-band top and 5.35 eV below the conduction-band bottom. (+1/0) lies 2.89 eV above the valence-band top and 3.84 eV below the conduction-band bottom. (0/−1) lies 3.93 eV above the valence-band top and 2.80 eV below the conduction-band bottom. (−1/−3) lies 5.39 eV above the valence-band top and 1.34 eV below the conduction-band bottom. It takes more than one electron at once (negative U), and there the charge −2 lies 0.38 eV higher.", "Counting from the valence-band top, the study from r²SCAN+rVV10's energies, in HSE06's gap of 5.5 eV, has (+3/+2) at 0.13 eV; (+2/+1) at 0.64 eV; (+1/0) at 2.23 eV; (0/−1) at 3.25 eV; (−1/−3) at 4.72 eV. That puts (+3/+2) 5.39 eV, (+2/+1) 4.88 eV, (+1/0) 3.28 eV, (0/−1) 2.27 eV and (−1/−3) 0.80 eV below HSE06's conduction-band bottom.", "At a charge of −3, it has 4 B at 2.06 Å and 1 N at 2.39 Å, and one N atom has moved 1.1 Å away from it. At a charge of −1, it has 1 N at 2.00 Å and 3 B at 2.10 to 2.15 Å. At a charge of 0, with one unpaired electron and 62% of the atoms' spin on one As, it has 1 N at 2.02 Å and 4 B at 2.09 to 2.43 Å. At a charge of +1, with two unpaired electrons and 63% of the atoms' spin on one As, it has 2 N at 2.24 Å and 2 B at 2.33 Å. At a charge of +2, with one unpaired electron and 64% of the atoms' spin on one As, it has 2 N at 2.01 Å and 1 B at 2.30 Å, and one B atom has moved 1.1 Å away from it.", "The defect's own relaxation in DD-RSH-CAM gained 0.08 eV at +3, 0.07 eV at +2, 0.06 eV at +1, 0.09 eV at 0, 0.05 eV at −1, 0.07 eV at −2 and 0.07 eV at −3.", "At a charge of +1 the defect can capture an electron from the conduction-band bottom, which frees 3.84 eV. The atoms then move, by 4.6 amu^½ Å in mass-weighted distance, and give 0.61 eV to phonons, so the emission peaks at 3.23 eV. Of that relaxation, 0.14 eV is the correction for the cell's size, mostly for the ions' polarisation beyond it. The motion and its forces are only those within the cell. By the forces that set off that motion, the phonons' mean energy is 87 meV. That makes the band 0.54 eV wide at half its height in the cold, and 0.56 eV at 300 K. The two states' parabolas cross 4.3 eV up, which is the classical barrier to capture without light. Any error in DD-RSH-CAM's gap passes into these energies. Stiff modes rule the phonons' mean energy, and far softer ones the atoms' motion, so that Huang–Rhys factor can't be trusted. This hybrid's light, as it's calculated here, wasn't checked against measurement.", "Each layer's mean position in its plane was held, since in a supercell one defect can make whole layers slide, as it couldn't in a large crystal. The search stops at a charge of +3, though the defect may have more electrons to lose. So a level may be missing where the Fermi level is low."]}, "run_times": ["HSE06 single point, with a search for lower states, in our DFT code (96 atoms): 127 s on 8 vCPUs (AMD EPYC).", "HSE06 relaxation, with a search for lower states, in our DFT code, 9 runs (96 to 97 atoms): 59 to 1,062 s each on 8 vCPUs (AMD EPYC, Intel Xeon).", "HSE06 band edges of the host in our DFT code (4 atoms): 4 s on 16 vCPUs (AMD EPYC).", "DD-RSH-CAM single point, with a search for lower states, in our DFT code (96 atoms): 214 s on 8 vCPUs (AMD EPYC).", "DD-RSH-CAM relaxation, with a search for lower states, in our DFT code, 10 runs (96 to 97 atoms): 92 to 1,427 s each on 8 vCPUs (AMD EPYC, Intel Xeon).", "DD-RSH-CAM band edges of the host in our DFT code (4 atoms): 5 s on 16 vCPUs (AMD EPYC).", "HSE06 single point, with a search for lower states, in our DFT code (97 atoms): 19 s on one H200.", "DD-RSH-CAM single point, with a search for lower states, in our DFT code (97 atoms): 34 s on one H200.", "HSE06 single point of a reference in our DFT code (2 atoms): 65 s on 8 vCPUs (AMD EPYC).", "r²SCAN+rVV10 single point, with a search for lower states, in our DFT code, 7 runs (96 to 97 atoms): 36 to 109 s each on 8 vCPUs (AMD EPYC).", "r²SCAN+rVV10 single point of a reference in our DFT code (2 atoms): 17 s on 8 vCPUs (Intel Xeon).", "G₀W₀ of the host in our DFT code (4 atoms): 4 s on 32 vCPUs (AMD EPYC).", "G₀W₀ of a doped supercell in our DFT code, 3 runs (97 atoms): 37 to 103 s each on 16 vCPUs (AMD EPYC)."]}